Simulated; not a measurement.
{"formula": "AgCrHfS4", "space_group": "P2", "property": "refractive index and optical absorption", "method": {"name": "r²SCAN by independent particles, moved to HSE06's gap, without excitons, local fields, phonons or spin–orbit coupling", "program": "dft", "known_error": "We have no test on magnets, and in our tests on 54 other crystals with direct gaps over 1.2 eV, it missed the refractive index measured below the gap by 3% on average."}, "notes": ["In a magnet one shift for all transitions is crude, and those within an ion's own shell, which colour many such crystals, are missing.", "HSE06 can open a false gap in a magnetic chalcogenide, pnictide or intermetallic compound of V, Cr, Fe, Co or Ni that is really a metal, or make a real gap far too wide: in one of our tests three times the measured one.", "The onsets share the error of HSE06's gap. In our tests on 44 magnetic insulators of 3d metals, HSE06 missed the measured gap, mostly an edge of absorption, by 0.7 eV on average, and was usually too wide.", "The remaining notes are on the crystal's structure and ground state.", "r²SCAN can choose the wrong magnetic order, or give one to a crystal that really has none."], "caution": "The crystal's structure or ground state is in some doubt; see the notes after the results.", "structure": {"cell": {"a": 6.168, "b": 7.142, "c": 6.551, "beta": 95.52}, "sites": [["Ag", "1a", 0, 0, 0], ["Ag", "1a", 0, 0.4368, 0], ["Cr", "1b", 0, 0.0279, 0.5], ["Cr", "1d", 0.5, 0.2828, 0.5], ["Hf", "1b", 0, 0.5193, 0.5], ["Hf", "1d", 0.5, 0.7915, 0.5], ["S", "2e", 0.1822, 0.7843, 0.7202], ["S", "2e", 0.1972, 0.2664, 0.7116], ["S", "2e", 0.3055, 0.0431, 0.2918], ["S", "2e", 0.3197, 0.5248, 0.282]], "relaxed_in": "r²SCAN", "starting_structure": "a calculated one from the Alexandria database"}, "values": {"refractive_index_at_long_wavelengths": 2.85, "electronic_permittivity": 8.13, "refractive_index_at_589_nm": 3.35, "refractive_index_at_589_nm_by_polarisation": {"nearly perpendicular to the ab plane": 3.11, "along b": 3.33, "at 10° from a": 3.58}, "birefringence_at_long_wavelengths": 0.22, "birefringence_at_589_nm": 0.463, "abbe_number": null, "onset_of_direct_absorption_at_1_per_μm_eV": 2.19, "onset_above_band_gap_eV": 0.28, "onset_of_direct_absorption_at_10_per_μm_eV": 2.52, "direct_absorption_at_589_nm_per_μm": 0, "efficiency_of_an_ideal_solar_cell_0.5_μm_thick_by_direct_absorption_percent": 16.2}, "ground_state": {"method": "r²SCAN", "program": "dft", "energy_above_hull_meV_per_atom": 24, "magnetic_order": "antiferromagnetic"}, "notes_on_the_results": {"notes": ["Every transition is moved up by 0.62 eV, which makes the least direct gap 2.11 eV, as in HSE06. The band gap in HSE06 is 1.92 eV, and without phonons nothing is absorbed between the two.", "The transition across r²SCAN's least direct gap is weak: its Kane energy 2|p|²/m is 0.21 eV, as a mean over polarisations. The first transition at that point whose mean Kane energy is 1 eV or more lies 1.42 eV higher.", "Some polarisation reaches 1 per μm at 2.14 eV, and at 2.25 eV all of them do, a spread of 0.12 eV. The first polarisation lies nearly perpendicular to the bc plane and the last along b, 90° apart.", "Up to 9 eV, the mean ε₂, smoothed by 0.1 eV, has a peak of 9.7 at 3.2 eV.", "The mean index rises by 0.5821 from 656 to 486 nm, for an Abbe number of 4.0, which doesn't count, since the crystal absorbs at or near those wavelengths.", "Sunlight (AM1.5G) offers 16.6 mA/cm² above the band gap of 1.92 eV, of which a film 500 nm thick on a mirror, with no reflection at its front, absorbs 11.0 by direct transitions. With only the radiative loss of a perfect absorber with that gap, a film's efficiency would be 16.2%.", "The remaining notes are on the crystal's structure and ground state.", "Another structure of this formula, one from the Materials Project in space group Imma, lies 21 meV per atom below the crystal.", "Without a U, the gap in r²SCAN of a compound with moments on an open d shell can be several times too narrow."]}, "run_times": {"this_property": ["HSE06 single point with band energies (28 atoms, 16 k-points, bands at 6 k-points, spin-polarised): 4.0 min on 32 vCPUs (Intel Xeon).", "r²SCAN single point with independent-particle optics (28 atoms, 72 k-points, 316 bands, k·p interpolation between the k-points, spin-polarised): 7.2 min on 16 vCPUs (Intel Xeon).", "r²SCAN single point with independent-particle optics (28 atoms, 72 k-points, 1 k-point for the optics, 80 empty bands, spin-polarised): 2.8 min on 16 vCPUs (Intel Xeon).", "Together these used 4.8 vCPU-hours."]}}